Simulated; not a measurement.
{"formula": "Tm2Si2O7", "space_group": "C2/m", "property": "Seebeck coefficient against doping and temperature", "of": {"carriers": "holes"}, "method": {"name": "Boltzmann equation at a constant relaxation time, on HSE06's bands without spin–orbit coupling, as our own script fitted them to its levels and r²SCAN's", "program": "Our DFT code and BoltzTraP2 26.3.1", "known_error": "In our only tests with gaps over 1 eV in r²SCAN, on three oxides and TiCoSb, whose gaps reach 2.2 eV, it fell short of all 14 measured coefficients, typically by a third. Those tests were with spin–orbit coupling."}, "notes": ["BoltzTraP2 interpolated the bands from 212 k-points that symmetry leaves distinct, and misses further points near the edges by about 1 meV.", "Each mass is that of one parabolic band with as many holes and the same conductivity or Seebeck coefficient.", "The values without an axis are for grains of all orientations side by side. In so low a symmetry the axes are the conductivity's principal ones, which are found anew at each doping and temperature.", "While one sign of carrier conducts, the coefficient depends on how the relaxation time changes with energy, and not on its length. The second set of values has scattering in proportion to the density of states, which in doped crystals missed measurements by more, nearly always falling short, and sometimes had the wrong sign.", "Doping only moves the Fermi level in the static crystal's bands, which is crude at 10²¹ per cm³. Phonon drag and polarons are left out, and whether the crystal can be so doped or so heated isn't calculated.", "The remaining notes are on the crystal's structure and ground state.", "Tm is calculated as trivalent, with its 4f electrons held in the core, so their moment and levels are left out. Its PAW file is pslibrary's, regenerated with an added f projector that was set by agreement with VASP.", "Tm's empty 4f level may really lie below the conduction band, and narrow the gap.", "The gap in r²SCAN is usually too narrow, unless a real 4f level lies inside it."], "caution": "Some of these results are doubtful; see the notes after them.", "values": {"net_doping_per_cm3": [1e+18, 1e+19, 1e+20, 1e+21], "seebeck_coefficient_microvolt_per_K": {"300 K": [688, 490, 296, 128], "600 K": [793, 595, 398, 210], "900 K": [844, 646, 448, 253]}, "seebeck_coefficient_with_scattering_by_density_of_states_microvolt_per_K": {"300 K": [612, 414, 221, 57], "600 K": [718, 520, 323, 139], "900 K": [784, 586, 388, 198]}, "seebeck_coefficient_by_axis_microvolt_per_K": {"best conducting": {"300 K": [674, 476, 283, 127], "600 K": [784, 586, 389, 201], "900 K": [829, 630, 432, 236]}, "second": {"300 K": [715, 516, 319, 133], "600 K": [807, 609, 412, 221], "900 K": [861, 662, 464, 270]}, "third": {"300 K": [700, 502, 306, 124], "600 K": [800, 602, 404, 217], "900 K": [859, 661, 463, 270]}}, "conductivity_over_relaxation_time_1e18_per_ohm_m_s": {"300 K": [0.0094, 0.093, 0.92, 7.8], "600 K": [0.0062, 0.062, 0.61, 5.5], "900 K": [0.0046, 0.046, 0.45, 4.2]}, "conductivity_over_relaxation_time_by_axis_1e18_per_ohm_m_s": {"best conducting": {"300 K": [0.016, 0.16, 1.6, 13], "600 K": [0.01, 0.099, 0.98, 8.7], "900 K": [0.0069, 0.069, 0.69, 6.3]}, "second": {"300 K": [0.006, 0.06, 0.61, 6.0], "600 K": [0.0046, 0.046, 0.46, 4.2], "900 K": [0.0036, 0.036, 0.36, 3.5]}, "third": {"300 K": [0.0057, 0.057, 0.57, 5.0], "600 K": [0.004, 0.04, 0.4, 3.6], "900 K": [0.0031, 0.031, 0.31, 2.9]}}, "fermi_level_below_the_valence_band_top_eV": {"300 K": [-0.14, -0.08, -0.02, 0.06], "600 K": [-0.36, -0.24, -0.12, 0.01], "900 K": [-0.6, -0.42, -0.24, -0.05]}, "conductivity_mass_in_electron_masses": {"300 K": [3.0, 3.0, 3.1, 3.6], "600 K": [4.5, 4.5, 4.6, 5.1], "900 K": [6.2, 6.2, 6.2, 6.6]}, "seebeck_mass_in_electron_masses": {"300 K": [4.5, 4.5, 4.6, 4.9], "600 K": [5.1, 5.1, 5.1, 5.2], "900 K": [5.0, 5.0, 5.0, 5.0]}, "highest_power_factor_over_relaxation_time_1e10_W_per_m_K2_s": {"300 K": 13, "600 K": 24, "900 K": 27}, "doping_at_that_power_factor_per_cm3": {"300 K": 7e+20, "600 K": 1e+21, "900 K": 1e+21}, "seebeck_coefficient_at_that_power_factor_microvolt_per_K": {"300 K": 149, "600 K": 210, "900 K": 253}, "gap_of_these_bands_eV": 6.63}, "structure": {"cell": {"a": 6.773, "b": 8.844, "c": 4.718, "beta": 102.02}, "sites": [["Tm", "4g", 0, 0.3073, 0], ["Si", "4i", 0.2201, 0, 0.4117], ["O", "2c", 0, 0, 0.5], ["O", "4i", 0.384, 0, 0.7162], ["O", "8j", 0.2366, 0.1513, 0.2199]], "relaxed_in": "r²SCAN", "starting_structure": "a measured one from the Crystallography Open Database"}, "ground_state": {"method": "r²SCAN", "program": "our DFT code", "energy_above_hull_meV_per_atom": 0, "magnetic_order_without_4f_moments": "none"}, "notes_on_the_results": {"notes": ["The bands are r²SCAN's, corrected by a fit to HSE06's own levels at 62 k-points. Near the edges the fit misses a point that is left out of it by about 2 meV, on average.", "The bands have a gap of 6.63 eV, against a gap of 5.49 eV in r²SCAN. The 4f electrons of Tm are held in the core. That leaves out their moments, which would scatter the carriers, and their levels, which may lie in the gap and trap them.", "Within 0.3 eV of their top, the valence bands have maxima at Γ (one valley), at the zone-boundary point k = (0, 0, 0.5) (one valley, 0.03 eV lower), at the zone-boundary point k = (0.5, 0.5, −0.5) (2 valleys, 0.14 eV lower), at the zone-boundary point k = (0, 0, 0.5) (one valley, 0.17 eV lower) and further off at other points. Here k is in the reciprocal axes of the conventional cell. Valleys with a barrier of under 15 meV between them count as one.", "These bands leave out spin–orbit coupling, which our DFT code can't give with the PAW files that we made to hold 4f in the core. It would change the coefficient wherever it splits or moves a band's edge. In VASP's r²SCAN, the bands have a gap of 5.49 eV with it, and a gap of 5.49 eV without.", "The highest power factor is sought among the dopings of 10¹⁷ to 10²¹ per cm³ that give the coefficient the carriers' own sign, and leave the Fermi level within 0.5 eV of the gap. At 600 and 900 K it is still rising at one of those limits."]}, "run_times": {"this_property": ["Our DFT code, r²SCAN single point with band energies, 6 runs (11 atoms, 75 k-points): from 7 s (bands at 6 k-points) to 13 s (bands at 89 k-points) on 4 vCPUs (AMD EPYC), summing to 59 s.", "Gaussian-process model of a hybrid's correction to the bands, 3 runs: 2 to 3 s each on 4 vCPUs (AMD EPYC), summing to 7 s.", "Our DFT code, HSE06 single point with band energies, 2 runs (11 atoms, 36 k-points, light settings): 94 s (bands at 20 k-points) and 2.0 min (bands at 28 k-points) on 16 vCPUs (AMD EPYC).", "BoltzTraP2, band interpolation and Boltzmann transport (11 atoms, 8 bands, 212 irreducible k-points): 5 s on 4 vCPUs (AMD EPYC).", "BoltzTraP2, band interpolation and search for valleys (11 atoms, 8 bands, 212 irreducible k-points): 3 s on 4 vCPUs (AMD EPYC).", "Together these used 63 vCPU-minutes."]}}